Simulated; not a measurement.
{"formula": "BaSrAg2Te2F2", "space_group": "P4mm", "property": "point defect", "of": {"defect": "I on Te's site", "site": ["Te", "1a", 0, 0, 0.8091]}, "method": {"name": "HSE06 supercell at one k-point, with the atoms held where r²SCAN left them after a search in PBEsol, and corrected for its size", "program": "VASP 6.6.1, with our DFT code for the band gap and the permittivities, and pydefect 0.10.1 for the correction"}, "notes": ["Charges from +1 to −1 were calculated, in a supercell of 48 atoms whose images lie 9.9 Å apart. There, at one mean-value k-point, away from Γ, VASP relaxed twelve defect structures with PBEsol, and then, with r²SCAN, the best at each charge that the defect held. A relaxation stops, often at its first step in the second functional, once it is predicted to gain under 4 meV more in the first or 8 meV in the second, and that gain is counted. One that runs out of steps may have up to 50 meV left. The size correction (after Kumagai and Oba) uses a static permittivity of 13.2 to 13.9 by axis. Of two sites it is on the one that is lowest at a charge of +1, by 0.04 eV in PBEsol. Its other charges were started only there, and on another site its levels may differ.", "Only the nearest neighbours are listed, so longer bonds may be left out.", "The remaining notes are on the crystal's structure and ground state.", "r²SCAN puts Cu's and Ag's filled d levels too high, so such a compound's gap is typically 0.6 to 1.1 eV too narrow, and can close.", "With spin–orbit coupling a gap in r²SCAN is usually too narrow, so it needn't be nearer the real one than the gap without."], "caution": "Some of these results are doubtful; see the notes after them.", "structure": {"cell": {"a": 4.439, "c": 9.715}, "sites": [["Ag", "2c", 0.5, 0, 0], ["Ba", "1a", 0, 0, 0.3634], ["Sr", "1b", 0.5, 0.5, 0.6436], ["Te", "1a", 0, 0, 0.8091], ["Te", "1b", 0.5, 0.5, 0.1925], ["F", "2c", 0.5, 0, 0.5159]], "relaxed_in": "r²SCAN", "starting_structure": "a calculated one from the Open Quantum Materials Database"}, "values": {"host_band_gap_eV": 2.29, "stable_charges": null, "transition_levels": [{"charges": "+1/-1", "above_valence_band_eV": null, "below_conduction_band_eV": null}]}, "ground_state": {"method": "r²SCAN", "program": "our DFT code", "energy_above_hull_meV_per_atom": 7, "magnetic_order": "none"}, "notes_on_the_results": {"notes": ["VASP then ran HSE06 on two of the defect's structures and on the perfect cell, with the atoms held. Those are the states that were stable in r²SCAN or might become so, and the hybrid hasn't tested any other charge. The valence-band top is the perfect cell's highest level, moved by r²SCAN's step from its k-point to the true top, and the gap of 2.3 eV is HSE06's by our DFT code. These values leave out spin–orbit coupling, which narrows the ground state's gap by 0.20 eV.", "As the Fermi level rises through the gap, the defect's charge seems to go from +1 to −1. (+1/−1) isn't settled: at a charge of 0, the search for a trapped electron found only one that has at most a quarter of its orbital on any one atom, and whose depth this method can't give. Such a carrier can still be a small polaron that one atom shares with its neighbours. By r²SCAN or r²SCAN+rVV10, with the self-interaction taken out, most that we examined had over two thirds of their orbital on seven atoms. Whatever that state's energy, the charges +1 and −1 cross 2.06 eV above the valence-band top and 0.22 eV below the conduction-band bottom, so the donor level is at least that deep. The charge of −1 may not be stable at all, since the state at a charge of 0 may lie lower.", "Counting from the valence-band top, the study from r²SCAN's energies, in the same gap, has (+1/−1) unsettled at 2.01 eV.", "At a charge of +1, it has 4 Ag at 3.21 to 3.25 Å, 4 Sr at 3.62 Å and 4 F at 3.66 Å, where Te had 4 Ag at 2.89 Å, 4 Sr at 3.53 Å and 4 F at 3.61 Å. At a charge of −1, it has 4 F at 3.19 to 3.22 Å, 4 Sr at 3.33 to 3.36 Å, 4 Ag at 3.38 to 3.47 Å, 1 Ba at 3.58 Å and 4 Te at 4.33 to 4.39 Å, where Te had 4 Ag at 2.89 Å, 4 Sr at 3.53 Å and 4 Te at 4.44 Å, and lies 0.8 Å off the site."], "on_the_method": {"known_error": "Twenty donors' levels were 0.13 eV from measured ones on average, but the eight deeper than 0.1 eV were 0.3 off and the worst 1.2."}}, "run_times": {"this_property": ["Our DFT code, r²SCAN single point (8 atoms, 75 k-points): 8 s on 4 vCPUs (AMD EPYC).", "Our DFT code, HSE06 single point with band energies (8 atoms, 75 k-points, bands at 1 k-point): 39 s on 16 vCPUs (AMD EPYC).", "Our DFT code, r²SCAN single point with band energies (8 atoms, 147 k-points, bands at 4 k-points): 11 s on 4 vCPUs (AMD EPYC).", "Our DFT code, r²SCAN DFPT Γ-point phonons, permittivity and Born charges with their ground state (8 atoms, 72 k-points, 200-point k-mesh for the density and further k-points of its own for the field's response): 34 s on 16 vCPUs (AMD EPYC).", "pydefect, finite-size charge corrections, 19 runs: 2 to 6 s each on 4 vCPUs, summing to 50 s.", "Its runs, timed or not, include those on the perfect crystal, and the semilocal search for the defect's structures."]}}